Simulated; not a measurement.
{"formula": "KBiSnS3", "space_group": "P2_1/m", "property": "band gap", "method": {"name": "HSE06, without phonons or spin–orbit coupling, but for the values that name the coupling", "program": "dft", "known_error": "In our tests on 56 compounds of Tl, Pb or Bi, HSE06 without spin–orbit coupling missed the measured gap by 0.5 eV on average, and was usually too wide."}, "notes": ["HSE06's band edges were sought on its k-mesh, at points where the ground state's bands lie at or near their edges, and where its own levels pointed to a narrower gap. So a place that symmetry doesn't fix is usually taken from those bands, and is only rough.", "The change that spin–orbit coupling makes to the gap is from HSE06 made self-consistent with it.", "In our tests on 16 gaps under 4 eV, HSE06 with the coupling was 0.2 eV narrower than measured on average, and it can be 1 eV narrower in an ionic crystal.", "Coordinates of k are in the reciprocal axes of the conventional cell."], "caution": "The crystal's structure or ground state is in some doubt; see the notes after the results.", "values": {"band_gap_eV": 1.89, "gap_type": "indirect", "valence_top_at": "near k = (0.46, 0.08, 0.01)", "conduction_bottom_at": "zone-boundary point k = (0, 0, 0.5)", "least_direct_gap_eV": 2.12, "least_direct_gap_at": "near k = (0.28, 0, 0.24)", "band_gap_with_spin_orbit_eV": 1.51, "least_direct_gap_with_spin_orbit_eV": 1.7}, "structure": {"cell": {"a": 7.549, "b": 3.987, "c": 11.629, "beta": 106.46}, "sites": [["K", "2e", 0.079, 0.25, 0.18], ["Bi", "2e", 0.5667, 0.25, 0.1509], ["Sn", "2e", 0.3012, 0.25, 0.5435], ["S", "2e", 0.254, 0.25, 0.95], ["S", "2e", 0.5846, 0.25, 0.7362], ["S", "2e", 0.8516, 0.25, 0.3722]], "relaxed_in": "r²SCAN+rVV10", "starting_structure": "a calculated one from the Alexandria database"}, "ground_state": {"method": "r²SCAN+rVV10", "program": "dft", "energy_above_hull_meV_per_atom": 43, "band_gap_eV": 1.55, "band_gap_with_spin_orbit_eV": 1.19, "magnetic_order": "none"}, "notes_on_the_results": {"notes": ["The remaining notes are on the crystal's structure and ground state.", "The crystal's relaxation moved far from the starting structure."]}, "run_times": {"this_property": ["HSE06 single point with band energies, 2 runs (12 atoms): 20 s (18 k-points, bands at 4 k-points) and 24 s (30 k-points, bands at 7 k-points) on 16 vCPUs (Intel Xeon).", "HSE06+SOC single point with band energies (12 atoms, 18 k-points, bands at 4 k-points): 2.3 min on 16 vCPUs (Intel Xeon).", "Together these used 49 vCPU-minutes."]}}